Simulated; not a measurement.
{"formula": "Rb2Sb2Se3S", "space_group": "P1", "property": "point defect", "of": {"defect": "S on Se's site", "site": ["Se", "1a", 0.8017, 0.6285, 0.4579]}, "method": {"name": "r²SCAN+rVV10 supercell at one k-point, searched from several starting structures in PBEsol, corrected for its size, and set against HSE06's band edges", "program": "VASP 6.6.1, with our DFT code for the band edges and the permittivity, and pydefect 0.10.1 for the correction"}, "notes": ["Charges from +2 to −2 were calculated, in a supercell of 48 atoms whose images lie 12.6 Å apart. There, at one mean-value k-point, away from Γ, VASP relaxed 18 defect structures with PBEsol, and then, with r²SCAN+rVV10, the best at each charge that the defect held. A relaxation stops, often at its first step in the second functional, once it is predicted to gain under 4 meV more in the first or 8 meV in the second, and that gain is counted. One that runs out of steps may have up to 50 meV left. The size correction (after Kumagai and Oba) uses a static permittivity of 5 to 32 by axis. Of three sites it is on the one that is lowest at a charge of 0, by 0.03 and 0.05 eV in PBEsol. Its other charges were started only there, and on another site its levels may differ.", "An electron that might trap itself beside it wasn't sought. Only the nearest neighbours are listed, so longer bonds may be left out.", "The remaining notes are on the crystal's structure and ground state.", "The gap in r²SCAN+rVV10 is typically 20 to 30% too narrow, by our tests."], "caution": "Some of these results are doubtful; see the notes after them.", "structure": {"cell": {"a": 6.63, "b": 6.794, "c": 7.117, "alpha": 113.72, "beta": 106.92, "gamma": 93.58}, "sites": [["Rb", "1a", 0, 0, 0], ["Rb", "1a", 0.3137, 0.7146, 0.4805], ["Sb", "1a", 0.5668, 0.44, 0.9929], ["Sb", "1a", 0.7319, 0.2567, 0.4662], ["Se", "1a", 0.3674, 0.2346, 0.5242], ["Se", "1a", 0.8017, 0.6285, 0.4579], ["Se", "1a", 0.9313, 0.4637, 0.9297], ["S", "1a", 0.5105, 0.0928, 0.0101]], "relaxed_in": "r²SCAN+rVV10", "starting_structure": "a calculated one from the Open Quantum Materials Database"}, "values": {"stable_charges": null, "transition_levels": null, "formation_energy_with_fermi_level_at_valence_band_top_eV": null, "formation_energy_with_fermi_level_in_mid_gap_eV": null}, "ground_state": {"method": "r²SCAN+rVV10", "program": "our DFT code", "energy_above_hull_meV_per_atom": 21, "magnetic_order": "none"}, "notes_on_the_results": {"notes": ["The band edges are HSE06's, by our DFT code, 2.1 eV apart. Aligned by the mean electrostatic potential, HSE06's valence-band top lies 0.22 eV below r²SCAN+rVV10's, and its conduction-band bottom 0.28 eV above r²SCAN+rVV10's, whose gap is 1.64 eV with the supercell's settings. These values leave out spin–orbit coupling, which narrows the ground state's gap by 0.05 eV. Unless it is said below, a deep level stays put while those edges move, so its depth changes by that edge's shift.", "The defect's levels aren't settled, since at a charge of +2 the whole cell rearranged. Started from the same rearrangement, the perfect supercell gains nothing that matters in PBEsol, so the rearrangement is the defect's own, and reaches too far for this cell.", "The study goes on without counting those runs of the defect, so none of the numbers below is settled. That leaves no calculated state at a charge of +2, though one there may be stable. It may lie far lower, so any formation energy below may be far too high, and any charge beyond those that were calculated is a guess. The states that are counted give no level in the gap. But one of the defect's orbitals is on the border between those that move with their band edge and those that don't, which leaves its acceptor level and its deepest level unsettled.", "At a charge of 0, it has 2 Sb at 2.44 to 2.79 Å and 3 Rb at 3.31 to 3.42 Å, where Se had 2 Sb at 2.57 to 2.89 Å and 3 Rb at 3.35 to 3.43 Å.", "Formation energy, not settled: 0.02 eV with the Fermi level in mid-gap (0.02 eV at the valence-band top and 0.02 eV at the conduction-band bottom), under the conditions of growth that favour the defect most, with chemical potentials, counted from the elements at 0 K, of −0.11 eV for S and 0.00 eV for Se, in equilibrium with solid RbSbS₂ from the Materials Project and solid RbSbSe₂ from the Materials Project. These energies put the crystal 21 meV per atom above its competing phases of other formulas, which is within the functional's error, so it is taken as level with them, which narrows the chemical potentials' range or fixes them.", "At a charge of +2 at least one starting structure didn't settle, or rearranged the whole cell, and is left out.", "These further numbers aren't settled. A state at a charge of +2 isn't counted, since the whole cell rearranged. If it is counted, then by r²SCAN+rVV10's own states, at +2, 0 and −2, the uncounted state at a charge of +2 misses being stable by 0.47 eV. At a charge of +1 the search for a trapped hole found one that is bound by 0.26 eV, but only 22% of it lies on its leading atom. The distortion that traps the hole costs 0.52 eV, so that its light would peak at 1.36 eV."], "on_the_method": {"known_error": "This sort of defect wasn't checked systematically, but donors' levels deeper than 0.1 eV were 0.4 eV from measured ones on average, and anion vacancies' 0.6 eV; formation energies were 0.5 eV off for Schottky and Frenkel pairs, nearly all in halides, and a like calculation of neutral oxygen vacancies was 0.8 eV off."}}, "run_times": {"this_property": ["Our DFT code, r²SCAN single point (8 atoms, 36 k-points): 9 s on 4 vCPUs (Intel Xeon).", "Our DFT code, r²SCAN single point (8 atoms, 150 k-points): 10 s on 16 vCPUs (Intel Xeon).", "Our DFT code, r²SCAN single point with band energies (8 atoms, 36 k-points, bands at 155 k-points): 17 s on 16 vCPUs (Intel Xeon).", "Our DFT code, r²SCAN single point with band energies, 4 runs (8 atoms): from 15 s (36 k-points, bands at 15 k-points) to 26 s (36 k-points, bands at 80 k-points) on 4 vCPUs (Intel Xeon), summing to 81 s.", "Our DFT code, HSE06 single point with band energies (8 atoms, 48 k-points, bands at 3 k-points): 3.4 min on 16 vCPUs (Intel Xeon).", "Our DFT code, r²SCAN DFPT Γ-point phonons, permittivity and Born charges with their ground state (8 atoms, 4×4×4 k-mesh, further k-points of its own for the field's response): 54 s on 16 vCPUs (AMD EPYC).", "pydefect, finite-size charge corrections, 22 runs: 1 to 4 s each on 4 vCPUs (AMD EPYC), summing to 45 s.", "Its runs, timed or not, include those on the perfect crystal, and any on an element, but not those behind its hull of competing phases."]}}